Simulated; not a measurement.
{"formula": "BaRh5P2", "space_group": "Immm", "property": "Bader charges", "method": {"name": "r²SCAN, with Bader's analysis of the density", "program": "our DFT code", "known_error": "In our tests on over 100 crystals, our DFT code's and VASP's mean charges of an element differed by 0.01 e in the median, and by about 0.3 e at most, in perchlorates, where our DFT code's match a calculation with all the electrons."}, "notes": ["Sites are numbered by element in the order of the structure's list, and are given only where an element's atoms differ by 0.05 e or more.", "A Bader charge is not an oxidation state: in a salt it's usually smaller, and in an alloy it also counts how the atoms share the space.", "Our own script averages the atoms' charges, and gives any maximum of the density on a bond between two like atoms of a non-metal or metalloid to those atoms.", "Electrons between the atoms, as in an electride, count as an atom's unless the density has a maximum there."], "structure": {"cell": {"a": 3.897, "b": 6.769, "c": 9.943}, "sites": [["Ba", "2a", 0, 0, 0], ["Rh", "2d", 0.5, 0, 0.5], ["Rh", "8l", 0, 0.1961, 0.34], ["P", "4j", 0.5, 0, 0.2721]], "relaxed_in": "r²SCAN", "starting_structure": "a calculated one from the Alexandria database"}, "values": {"mean_charges_e": {"Ba": 1.24, "Rh": -0.21, "P": -0.1}, "charges_of_unlike_sites_e": {"Rh1": -0.3, "Rh2": -0.19}, "mean_basin_volumes_Å3": {"Ba": 22.1, "Rh": 16.6, "P": 13.1}}, "ground_state": {"method": "r²SCAN", "program": "our DFT code", "energy_above_hull_meV_per_atom": 15, "magnetic_order": "none"}, "run_times": {"this_property": ["Our DFT code, r²SCAN single point with Bader charges (8 atoms, 675 k-points): 24 s on 4 vCPUs (AMD EPYC)."]}}